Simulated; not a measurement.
{"material": "Ag(001) on B-ended HfB₂(0001) (aluminium diboride structure)", "family": "metal films on borides", "design": {"metal": "Ag(001)", "substrate": "HfB2(0001):B"}, "interface": "Ag(001) on B-ended HfB₂(0001) (aluminium diboride structure)", "metal_structure": "fcc", "model": "A clean film on a clean face, at 0 K. It is strained to a common cell with at least six of its atoms to a layer, and never to a smaller one or a multiple of that, even where the two lattices match, so it usually meets the face at many different sites. The work of adhesion is the work to part them, or twice the metal's surface energy if that is less. The contact angle follows from it by the Young–Dupré equation.", "method": "r²SCAN+rVV10 with PAW at 450 eV, in the DFT code. The learned potential PET-MAD searched for the face's reconstruction and the film's placing, and DFT relaxed the lowest that it found, with the ceramic's lower half held and the film's outer layers rigid. There is no dipole correction. Each material's crystal and surface energy, and an insulator's band edges, were calculated once beforehand, and aren't among this design's timed runs.", "check_against_measurements": {"summary": "The work of adhesion was compared with published wetting, mostly read at second hand (Samsonov 1973, Passerone 2006 and 2007, and others). Nearly all is of liquid drops, whose works were divided by 0.78, the median ratio of the liquids' measured tensions to the calculated surface energies. On 18 pairs, changes were 1.21 J/m² off, against 1.36 for predicting none. All 18 were calculated to wet fully, though 13 were measured at over 90°, perhaps on oxidised faces. Each value is then twice the metal's surface energy, whatever the substrate. With one disputed pair, Cu on TiB₂, the method is no better than predicting no change. The height is unchecked. Those pairs are all on TiB₂, ZrB₂ and HfB₂, so the other borides are unchecked, as are films of Sb, Bi and compounds.", "properties": {"work of adhesion": {"bar": "missed, with an error in a change of 1.21 J/m² where at most 0.45 was allowed, and 55% of signs right where 80% were needed", "least_change_taken_as_resolved": "1.3 J/m²"}}}, "known_limit": "The work to part is the strained film's, while the metal's surface energy is the unstrained one. The contact angle, the cap on the work of adhesion and any interface energy therefore mix the two, and may be biased where the strain changes the film's area by over 5%, as it does in this cell. The size of that bias wasn't calculated.", "work_of_adhesion_J_per_m2": 2.59, "work_to_part_J_per_m2": 2.81, "work_to_part_before_sides_relax_J_per_m2": 2.87, "work_to_part_by_PET_MAD_J_per_m2": 2.12, "given_back_as_sides_relax_J_per_m2": {"film": 0.0, "ceramic": 0.06}, "contact_angle_degrees": 0, "metal_surface_energy_J_per_m2": 1.29, "ceramic_surface_energy_mean_of_both_faces_J_per_m2": 4.41, "first_layer_above_highest_ceramic_atom_angstrom": 2.17, "first_layer_to_nearest_ceramic_atom": {"Ag–Hf": {"least_angstrom": 4.09, "mean_angstrom": 4.13, "film_atoms": 10, "film_atoms_near_the_least": 10, "near_means_within_angstrom": 0.35}, "Ag–B": {"least_angstrom": 2.29, "mean_angstrom": 2.32, "film_atoms": 10, "film_atoms_near_the_least": 10, "near_means_within_angstrom": 0.35}}, "in_the_top_angstrom_of_a_cell_of_the_bare_face": "2 B", "area_angstrom2": 76.5, "film_principal_strains": [-0.0217, -0.0587], "angle_as_laid_between_film_shortest_in_plane_bond_and_face_shortest_repeat_degrees": 0.0, "k_mesh": [5, 2, 1], "structure_relaxed_by_PET_MAD": {"cell_angstrom": [[0.0, 5.425, 0.0], [-14.096, 2.713, 0.0], [0.0, 0.0, 28.194]], "elements": ["Hf", "Hf", "Hf", "Hf", "Hf", "Hf", "Hf", "Hf", "Hf", "B", "B", "B", "B", "B", "B", "B", "B", "B", "B", "B", "B", "B", "B", "B", "B", "B", "B", "Hf", "Hf", "Hf", "Hf", "Hf", "Hf", "Hf", "Hf", "Hf", "B", "B", "B", "B", "B", "B", "B", "B", "B", "B", "B", "B", "B", "B", "B", "B", "B", "B", "Hf", "Hf", "Hf", "Hf", "Hf", "Hf", "Hf", "Hf", "Hf", "B", "B", "B", "B", "B", "B", "B", "B", "B", "B", "B", "B", "B", "B", "B", "B", "B", "B", "Ag", "Ag", "Ag", "Ag", "Ag", "Ag", "Ag", "Ag", "Ag", "Ag", "Ag", "Ag", "Ag", "Ag", "Ag", "Ag", "Ag", "Ag", "Ag", "Ag", "Ag", "Ag", "Ag", "Ag", "Ag", "Ag", "Ag", "Ag", "Ag", "Ag", "Ag", "Ag", "Ag", "Ag", "Ag", "Ag", "Ag", "Ag", "Ag", "Ag"], "positions_angstrom": [[-10.963, 2.713, 5.5], [-12.529, 5.426, 5.5], [-7.831, 2.713, 5.5], [-9.397, 5.426, 5.5], [-4.698, 2.713, 5.5], [-6.264, 5.426, 5.5], [-14.095, 2.713, 5.5], [-1.566, 2.713, 5.5], [-3.132, 5.426, 5.5], [-10.962, 4.521, 7.176], [-12.529, 7.234, 7.176], [-7.83, 4.521, 7.176], [-9.396, 1.808, 7.176], [-4.698, 4.521, 7.176], [-6.264, 1.808, 7.176], [-14.095, 4.521, 7.176], [-1.566, 4.521, 7.176], [-3.132, 1.808, 7.176], [-9.398, 3.617, 7.176], [-10.964, 6.33, 7.176], [-6.265, 3.617, 7.176], [-7.831, 6.33, 7.176], [-3.133, 3.617, 7.176], [-4.699, 0.905, 7.176], [-12.53, 3.617, 7.176], [-0.0, 3.617, 7.176], [-1.567, 0.905, 7.176], [-10.963, 2.713, 8.914], [-12.529, 5.425, 8.914], [-7.831, 2.713, 8.914], [-9.397, 5.425, 8.914], [-4.698, 2.713, 8.914], [-6.265, 5.425, 8.914], [0.0, 0.0, 8.914], [-1.566, 2.713, 8.914], [-3.132, 5.425, 8.914], [-10.961, 4.519, 10.656], [-12.527, 7.233, 10.658], [-7.829, 4.519, 10.657], [-9.395, 1.808, 10.661], [-4.697, 4.519, 10.657], [-6.263, 1.808, 10.662], [0.001, 1.807, 10.658], [-1.564, 4.519, 10.657], [-3.131, 1.808, 10.66], [-9.394, 3.616, 10.661], [-10.961, 6.33, 10.656], [-6.263, 3.616, 10.662], [-7.829, 6.331, 10.656], [-3.131, 3.616, 10.66], [-4.697, 0.905, 10.657], [-12.527, 3.616, 10.658], [0.002, 3.617, 10.657], [-1.564, 0.905, 10.657], [-10.965, 2.714, 12.412], [-12.521, 5.427, 12.405], [-7.83, 2.714, 12.418], [-9.391, 5.427, 12.404], [-4.693, 2.714, 12.416], [-6.263, 5.427, 12.405], [-0.004, 0.002, 12.407], [-1.558, 2.714, 12.41], [-3.134, 5.427, 12.404], [-10.957, 4.529, 14.057], [-12.527, 7.231, 14.08], [-7.826, 4.533, 14.05], [-9.394, 7.224, 14.101], [-4.696, 4.532, 14.051], [-6.26, 1.796, 14.11], [-14.09, 4.521, 14.075], [-1.565, 4.527, 14.061], [-3.127, 1.8, 14.096], [-9.392, 3.627, 14.099], [-10.958, 6.324, 14.053], [-6.26, 3.629, 14.108], [-7.826, 6.32, 14.045], [-3.128, 3.626, 14.094], [-4.694, 0.895, 14.046], [-12.524, 3.621, 14.077], [0.004, 3.619, 14.072], [-1.562, 0.9, 14.057], [-10.518, 6.754, 16.275], [-10.517, 9.467, 16.271], [-13.347, 9.467, 16.27], [-16.18, 9.466, 16.273], [-18.997, 9.465, 16.279], [-21.801, 9.465, 16.28], [-13.346, 6.754, 16.272], [-16.179, 6.754, 16.272], [-18.995, 12.18, 16.275], [-21.799, 12.18, 16.276], [-9.116, 5.398, 18.472], [-9.121, 8.111, 18.456], [-11.942, 8.111, 18.455], [-14.764, 8.111, 18.459], [-17.582, 8.111, 18.47], [-20.397, 8.111, 18.477], [-11.934, 10.824, 18.461], [-14.754, 10.824, 18.454], [-17.576, 10.824, 18.455], [-20.396, 10.824, 18.456], [-10.529, 6.753, 20.657], [-10.529, 9.466, 20.657], [-13.348, 9.466, 20.657], [-16.167, 9.466, 20.657], [-18.987, 9.466, 20.657], [-21.806, 9.466, 20.657], [-13.348, 6.753, 20.657], [-16.167, 6.753, 20.657], [-18.987, 12.178, 20.657], [-21.806, 12.178, 20.657], [-9.12, 5.397, 22.694], [-9.12, 8.109, 22.694], [-11.939, 8.109, 22.694], [-14.758, 8.109, 22.694], [-17.577, 8.109, 22.694], [-20.396, 8.109, 22.694], [-11.939, 10.822, 22.694], [-14.758, 10.822, 22.694], [-17.577, 10.822, 22.694], [-20.396, 10.822, 22.694]]}, "structure_relaxed_by_DFT": {"cell_angstrom": [[0.0, 5.425, 0.0], [-14.096, 2.713, 0.0], [0.0, 0.0, 28.194]], "elements": ["Hf", "Hf", "Hf", "Hf", "Hf", "Hf", "Hf", "Hf", "Hf", "B", "B", "B", "B", "B", "B", "B", "B", "B", "B", "B", "B", "B", "B", "B", "B", "B", "B", "Hf", "Hf", "Hf", "Hf", "Hf", "Hf", "Hf", "Hf", "Hf", "B", "B", "B", "B", "B", "B", "B", "B", "B", "B", "B", "B", "B", "B", "B", "B", "B", "B", "Hf", "Hf", "Hf", "Hf", "Hf", "Hf", "Hf", "Hf", "Hf", "B", "B", "B", "B", "B", "B", "B", "B", "B", "B", "B", "B", "B", "B", "B", "B", "B", "B", "Ag", "Ag", "Ag", "Ag", "Ag", "Ag", "Ag", "Ag", "Ag", "Ag", "Ag", "Ag", "Ag", "Ag", "Ag", "Ag", "Ag", "Ag", "Ag", "Ag", "Ag", "Ag", "Ag", "Ag", "Ag", "Ag", "Ag", "Ag", "Ag", "Ag", "Ag", "Ag", "Ag", "Ag", "Ag", "Ag", "Ag", "Ag", "Ag", "Ag"], "positions_angstrom": [[-10.963, 2.713, 5.5], [-12.529, 5.426, 5.5], [-7.831, 2.713, 5.5], [-9.397, 5.426, 5.5], [-4.698, 2.713, 5.5], [-6.264, 5.426, 5.5], [-14.095, 2.713, 5.5], [-1.566, 2.713, 5.5], [-3.132, 5.426, 5.5], [-10.962, 4.521, 7.176], [-12.529, 7.234, 7.176], [-7.83, 4.521, 7.176], [-9.396, 1.808, 7.176], [-4.698, 4.521, 7.176], [-6.264, 1.808, 7.176], [-14.095, 4.521, 7.176], [-1.566, 4.521, 7.176], [-3.132, 1.808, 7.176], [-9.398, 3.617, 7.176], [-10.964, 6.33, 7.176], [-6.265, 3.617, 7.176], [-7.831, 6.33, 7.176], [-3.133, 3.617, 7.176], [-4.699, 0.905, 7.176], [-12.53, 3.617, 7.176], [-0.0, 3.617, 7.176], [-1.567, 0.905, 7.176], [-10.963, 2.713, 8.914], [-12.529, 5.425, 8.914], [-7.831, 2.713, 8.914], [-9.397, 5.425, 8.914], [-4.698, 2.713, 8.914], [-6.265, 5.425, 8.914], [0.0, 0.0, 8.914], [-1.566, 2.713, 8.914], [-3.132, 5.425, 8.914], [-10.963, 4.52, 10.644], [-12.529, 7.234, 10.646], [-7.831, 4.52, 10.644], [-9.397, 1.809, 10.649], [-4.699, 4.52, 10.644], [-6.265, 1.809, 10.65], [-0.001, 1.809, 10.646], [-1.567, 4.521, 10.644], [-3.134, 1.809, 10.648], [-9.397, 3.617, 10.648], [-10.964, 6.331, 10.644], [-6.265, 3.616, 10.649], [-7.831, 6.331, 10.644], [-3.134, 3.617, 10.648], [-4.699, 0.906, 10.644], [-12.529, 3.617, 10.646], [-0.001, 3.618, 10.645], [-1.567, 0.905, 10.644], [-10.966, 2.713, 12.386], [-12.527, 5.426, 12.374], [-7.832, 2.713, 12.394], [-9.396, 5.425, 12.37], [-4.698, 2.713, 12.393], [-6.266, 5.426, 12.369], [-0.003, 0.001, 12.376], [-1.565, 2.713, 12.383], [-3.135, 5.426, 12.37], [-10.963, 4.527, 14.038], [-12.533, 7.23, 14.058], [-7.831, 4.532, 14.032], [-9.4, 7.222, 14.08], [-4.699, 4.531, 14.032], [-6.265, 1.794, 14.089], [-14.093, 4.52, 14.052], [-1.568, 4.526, 14.04], [-3.13, 1.798, 14.074], [-9.4, 3.63, 14.079], [-10.964, 6.326, 14.036], [-6.265, 3.633, 14.088], [-7.832, 6.322, 14.03], [-3.131, 3.629, 14.075], [-4.699, 0.897, 14.031], [-12.532, 3.623, 14.056], [0.001, 3.621, 14.052], [-1.567, 0.902, 14.04], [-10.517, 6.752, 16.262], [-10.517, 9.46, 16.258], [-13.355, 9.461, 16.254], [-16.193, 9.463, 16.26], [-19.01, 9.464, 16.271], [-21.808, 9.464, 16.273], [-13.34, 6.749, 16.253], [-16.169, 6.746, 16.255], [-18.986, 12.17, 16.263], [-21.794, 12.169, 16.265], [-9.109, 5.393, 18.425], [-9.132, 8.107, 18.414], [-11.961, 8.108, 18.411], [-14.782, 8.106, 18.411], [-17.594, 8.105, 18.422], [-20.399, 8.105, 18.43], [-11.919, 10.819, 18.413], [-14.737, 10.819, 18.41], [-17.564, 10.819, 18.413], [-20.396, 10.819, 18.417], [-10.53, 6.754, 20.587], [-10.53, 9.467, 20.587], [-13.349, 9.467, 20.587], [-16.168, 9.467, 20.587], [-18.987, 9.467, 20.587], [-21.806, 9.467, 20.587], [-13.349, 6.754, 20.587], [-16.168, 6.754, 20.587], [-18.987, 12.18, 20.587], [-21.806, 12.18, 20.587], [-9.12, 5.398, 22.625], [-9.12, 8.111, 22.625], [-11.939, 8.111, 22.625], [-14.758, 8.111, 22.625], [-17.577, 8.111, 22.625], [-20.396, 8.111, 22.625], [-11.939, 10.824, 22.625], [-14.758, 10.824, 22.625], [-17.577, 10.824, 22.625], [-20.396, 10.824, 22.625]]}, "work_of_adhesion_is_capped": "The calculated work to part is larger than the metal's own work of cohesion, so the work of adhesion is the latter. The work to part is the interface's, and a margin of under about 0.1 J/m² doesn't settle which would break first.", "run_times": ["search of a film's placings with PET-MAD (121 atoms): 44 s on 16 vCPUs (Intel Xeon).", "r²SCAN+rVV10 relaxation of a slab, 5 runs (40 to 121 atoms): 35 to 285 s each on 16 vCPUs (AMD EPYC, Intel Xeon)."]}